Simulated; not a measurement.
{"formula": "ScV2Pt9", "space_group": "P4/mmm", "property": "magnetocrystalline anisotropy and orbital moments", "method": {"name": "r²SCAN with spin–orbit coupling, in the projected form, by second variation, summed by tetrahedra", "program": "dft", "known_error": "On 20 ferromagnetic metals in our tests, given their measured structures and orders, it had the measured easy direction for 16 and the anisotropy constant within a factor of two for 10, but another order can reverse its sign. r²SCAN has no unique form for spins that can tilt. On 60 random magnets with small cells, in the DFT code but with smearing, older PAW data and coarser k-meshes, the spin–orbit part in its multicollinear form, which we trust less, differed from the projected form's by a median of 21%, and had the other sign for 6. In the projected form, second variation came within 10% of self-consistent runs for 56 of the 58 of those that had both."}, "notes": ["With so heavy an element, second variation can be a third off a self-consistent result.", "The anisotropy is for 0 K, and includes the dipolar energy. We haven't tested the orbital moments against measurements.", "An element's sites are numbered as they come in the structure.", "The remaining notes are on the crystal's structure and ground state.", "r²SCAN can give a metal moments that are too large, or that the real one lacks, and can choose the wrong order."], "caution": "The crystal's structure or ground state is in some doubt; see the notes after the results.", "values": {"anisotropy_constant_MJ_per_m3": 0.82, "anisotropy_energy_meV_per_magnetic_atom": 0.47, "easy_axis": "c", "direction_is_clear_of_the_k_point_error": true, "spin_magnetisation_T": 0.16, "orbital_moments_μB": {"spins along c": {"V": 0.026, "Pt1": 0.007, "Pt2": 0.057, "Pt3": 0.04, "Pt4": 0.032}, "spins along a": {"V": 0.014, "Pt1": 0.014, "Pt2": 0.044, "Pt3": 0.053, "Pt4": 0.029}}}, "structure": {"cell": {"a": 3.922, "c": 11.795}, "sites": [["Sc", "1a", 0, 0, 0], ["V", "2g", 0, 0, 0.335], ["Pt", "1c", 0.5, 0.5, 0], ["Pt", "2e", 0, 0.5, 0.5], ["Pt", "2h", 0.5, 0.5, 0.3362], ["Pt", "4i", 0, 0.5, 0.173]], "relaxed_in": "r²SCAN", "starting_structure": "a calculated one from the Alexandria database"}, "ground_state": {"method": "r²SCAN", "program": "dft", "energy_above_hull_meV_per_atom": 5, "magnetic_order": "ferromagnetic", "kind_of_order_is_decided_in_this_method": false}, "notes_on_the_results": {"notes": ["Spin–orbit coupling is added to the collinear state by second variation. In r²SCAN the spin moments within atomic spheres are V 1.59, Pt1 −0.07, Pt2 −0.12, Pt3 −0.10, Pt4 −0.08 μB.", "The easy axis is c. Spins at right angles to it, along a, cost 0.47 meV per magnetic atom more, so K = 0.82 MJ/m³, to within about 0.17 from the k-points and how they are summed.", "In meV per magnetic atom, the energy along a less that along c is made of +0.53 from spin–orbit coupling in second variation with smearing, −0.05 from removing the smearing and −0.01 from the dipolar fields between the atoms (without a sample's shape). Half the change in each element's spin–orbit energy is Sc +0.00, V −0.04, Pt +0.57. That splits what two elements cause together equally between them, and would add up to the first part if second order were exact.", "Orbital moments are means over a site's atoms, projected on orthogonalised (Löwdin) atomic orbitals, in second variation, and positive where parallel to the atom's spin.", "The anisotropy field 2|K|/M would be 12.6 T and the hardness 6.21, but no field, magnetic hardness or energy product is given as a value where μ₀M is under 0.2 T.", "The dipolar part is summed over the spin density of the run without spin–orbit coupling. It leaves out each atom's field on itself, taking an atom to be all the points that lie nearest to it.", "In its projected form, r²SCAN sees the spin density only along the direction that is being tested, so a tilt of the spins away from that direction has no exchange field.", "The finest k-mesh has 5,400 points. The directions' energies are summed on it by tetrahedra, which have no smearing but converge more slowly with the k-mesh. The density, the spin and orbital moments and the elements' shares have a Gaussian smearing of 0.1 eV. The PAW data and the cutoff, of 627 eV, are the defaults of the DFT code.", "The remaining notes are on the crystal's structure and ground state.", "The magnetic order is undecided, since the lowest states are too close to rank with confidence."]}, "run_times": {"this_property": ["r²SCAN single point (12 atoms, 200 k-points, spin-polarised): 47 s on 4 vCPUs (Intel Xeon).", "NumPy and SciPy, dipolar sum over the spin density: 11 s on 4 vCPUs (Intel Xeon).", "r²SCAN single point with force-theorem magnetic anisotropy, continued from the converged state, 2 runs (12 atoms, 200 k-points, spin-polarised): 6.2 min (1,600-point k-mesh for the non-self-consistent bands) and 14 min (5,400-point k-mesh for the non-self-consistent bands) on 4 vCPUs (Intel Xeon).", "Together these used 86 vCPU-minutes."]}}